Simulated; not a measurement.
{"formula": "YVO4", "space_group": "I4_1/amd", "property": "point defect", "of": {"defect": "Cl on O's site"}, "method": {"name": "r²SCAN supercell at one k-point, searched from several starting structures in PBEsol, relaxed in VASP, given its energies by single points in our DFT code, corrected for its size, and set against HSE06's band edges, with VASP's changes of energy in a larger supercell of 96 atoms", "program": "VASP 6.6.1 for the supercells' structures, with our DFT code for their energies, our DFT code for the band edges and the permittivity, and pydefect 0.10.1 for the correction", "known_error": "Twenty donors' levels were 0.15 eV from measured ones on average, but the seven deeper than 0.1 eV were 0.4 off and the worst 1.4; formation energies were 0.5 eV off for Schottky and Frenkel pairs, nearly all in halides, and a like calculation of neutral oxygen vacancies was 0.8 eV off; those tests had no larger supercell. All those tests but the oxygen vacancies' had VASP's energies for the supercells, and not our DFT code's. The cells weren't relaxed again in our DFT code, which would usually change the energies only slightly. A capture's relaxation and emission peak are more sensitive to that."}, "notes": ["Charges from +1 to −1 were calculated, in a supercell of 48 atoms whose images lie 9.5 Å apart. There, at one mean-value k-point, away from Γ, VASP relaxed 13 defect structures with PBEsol, and then, with r²SCAN, the best at each charge that the defect held. A relaxation stops, often at its first step in the second functional, once it is predicted to gain under 4 meV more in the first or 8 meV in the second, and that gain is counted. One that runs out of steps may have up to 50 meV left. The size correction (after Kumagai and Oba) uses a static permittivity of 9.3 to 14.9 by axis.", "Only the nearest neighbours are listed, so longer bonds may be left out. In such a compound of V, HSE06's gap may be too wide as well as too narrow, and the levels' depths err with it. The edges' error also passes into the formation energies of charged states, and of those with a shallow or localised carrier.", "The remaining notes are on the crystal's structure and ground state.", "In our tests on thirteen oxides of pentavalent V, the gap in r²SCAN was from 13% narrower than the measured one to 30% wider, and more often wider."], "caution": "Some of these results are doubtful; see the notes after them.", "values": {"host_band_gap_eV": 4.49, "stable_charges": [1, 0], "further_charges_may_be_stable": true, "transition_levels": [{"charges": "+1/0", "above_valence_band_eV": 3.32, "below_conduction_band_eV": 1.17}], "formation_energy_with_fermi_level_at_valence_band_top_eV": {"+1": -1.29, "0": 2.03}, "formation_energy_with_fermi_level_in_mid_gap_eV": 0.96, "growth_for_these_energies": {"favours_the_defect": "most", "chemical_potentials_from_elements_at_0_K_eV": {"Cl": -1.53, "O": -2.88}, "in_equilibrium_with": ["solid YCl₃ from the Materials Project", "solid V₃O₅ from the Materials Project", "solid YOCl from the Materials Project"]}, "unpaired_electrons": {"+1": 0, "0": 1}, "capture_of_a_carrier": {"charge_before": 0, "captures": "hole", "zero_phonon_line_eV": 3.32, "relaxation_energy_eV": 0.95, "mean_phonon_energy_meV": 77, "huang_rhys_factor": null, "classical_barrier_to_nonradiative_capture_eV": null, "emission_peak_if_radiative_eV": 2.37, "emission_width_at_300_K_eV": 0.67}}, "structure": {"origin_choice": 2, "cell": {"a": 7.129, "c": 6.284}, "sites": [["Y", "4a", 0, 0.75, 0.125], ["V", "4b", 0, 0.25, 0.375], ["O", "16h", 0, 0.066, 0.2014]], "relaxed_in": "r²SCAN", "starting_structure": "a measured one from the Crystallography Open Database"}, "ground_state": {"method": "r²SCAN", "program": "our DFT code", "energy_above_hull_meV_per_atom": 0, "magnetic_order": "none"}, "notes_on_the_results": {"notes": ["Aligned by the mean electrostatic potential, HSE06's valence-band top lies 0.69 eV below r²SCAN's, and its conduction-band bottom 0.50 eV above r²SCAN's, whose gap is 3.30 eV with the supercell's settings. Unless it is said below, a deep level stays put while those edges move, so its depth changes by that edge's shift.", "The formation energies and levels are from single points in our DFT code with r²SCAN, at the same k-point, on the structures that VASP relaxed: the perfect cell's and the defect's at charges of +1 and 0. The elements' energies are our DFT code's too, as the chemical potentials are. The structures, the spins, the orbitals that decide which states count, the changes in the larger supercell and the relaxation that follows a capture are VASP's. So are r²SCAN's own gap and band edges above. Any other structure's energy is VASP's, plus the two codes' difference at the nearest of those charges.", "With r²SCAN, VASP also relaxed the states that are stable or nearly so in a larger supercell, of 96 atoms whose images lie 11.9 Å apart, and corrected them likewise. That changed their energies by −0.12 eV at +1 and −0.03 eV at 0. The results include those changes, while the structures, the relaxation that follows a capture and any other state's energy are the first cell's. Counting from the valence-band top, the first cell alone gave (+1/0) at 3.23 eV. A still larger cell might move the formation energy by up to as much again, either way.", "At a charge of +1, it has 1 V at 2.13 Å and 2 Y at 2.61 to 2.77 Å, where O had 1 V at 1.71 Å and 2 Y at 2.30 to 2.43 Å, and lies 0.6 Å off the site. At a charge of 0, with one unpaired electron and 86% of the atoms' spin on one V, it has 1 V at 2.22 Å and 2 Y at 2.57 to 2.74 Å, where O had 1 V at 1.71 Å and 2 Y at 2.30 to 2.43 Å, and lies 0.5 Å off the site.", "At a charge of 0 the defect can capture a hole from the valence-band top, which frees 3.32 eV. The atoms then move, by 2.0 amu^½ Å in mass-weighted distance, and give 0.95 eV to phonons, so the emission peaks at 2.37 eV. Of that relaxation, 0.30 eV is the correction for the cell's size, mostly for the ions' polarisation beyond it. The motion and its forces are only those within the cell. By the forces that set off that motion, the phonons' mean energy is 77 meV. That makes the band 0.64 eV wide at half its height in the cold, and 0.67 eV at 300 K. The classical barrier to capture and the Huang–Rhys factor are too sensitive to the small forces that were left on the initial structure to be given. Any error in HSE06's gap passes into these energies. Stiff modes rule the phonons' mean energy, so a Huang–Rhys factor made from it would be a lower bound. In our tests in GaN, this method's emission peaks were 0.15 to 0.9 eV too low.", "At a charge of −1 the extra electrons spread widely from each of the search's usual starting structures that settled in PBEsol, whose conduction band lies too low. So three distorted starting structures were relaxed again at a k-point where that band lies 0.44 eV higher. None gave a settled structure with those electrons localised in the gap. A DX centre isn't ruled out.", "Cl₂ and O₂ are taken as no richer than at 1000 K and 1 bar, and all else is at 0 K. With the Fermi level less than 1.29 eV above the valence-band top its energy is below zero, so it would form until it had pushed the Fermi level back. The supercell's shape and volume were held, and the strain around this Cl reaches its images, so the formation energies may be too high or too low.", "The remaining notes are on the crystal's structure and ground state.", "Only estimates put some other structures of this formula higher, so one may still be lower. They rest on stored DFT results in our DFT code's r²SCAN and our DFT code's r²SCAN+rVV10, shifted by a fit to the scale of our DFT code's r²SCAN. Only the shift depends on structures that a learned potential relaxed."]}, "run_times": {"this_property": ["Our DFT code, r²SCAN single point, 4 runs: from 3 s (12 atoms, 4×4×4 k-mesh) to 44 s (48 atoms, 1 k-point, spin-polarised) on 4 vCPUs (Intel Xeon), summing to 95 s.", "Our DFT code, HSE06 single point with band energies (12 atoms, 32 k-points, bands at 1 k-point): 10 s on 16 vCPUs (AMD EPYC 9R45).", "Our DFT code, r²SCAN single point with band energies (12 atoms, 5×5×5 k-mesh, bands at 4 k-points): 7 s on 4 vCPUs (Intel Xeon 6975P-C).", "Our DFT code, r²SCAN DFPT Γ-point phonons, permittivity and Born charges with their ground state (12 atoms, 4×4×4 k-mesh, further k-points of its own for the field's response): 44 s on 4 vCPUs (Intel Xeon).", "pydefect, finite-size charge corrections, 14 runs: 2 to 3 s each on 4 vCPUs, summing to 35 s.", "Its runs, timed or not, include those on the perfect crystal, and any on an element, but not those behind its hull of competing phases."]}}